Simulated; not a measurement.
{"formula": "Sr3Pt2O6", "space_group": "C2/c", "property": "surface energy and band edges", "of": {"face": "(0 0 1)", "terminations": ["O, with SrPt at 0.20 Å beneath it as cut", "Sr, with O at 0.42 Å beneath it as cut"]}, "method": {"name": "r²SCAN on a slab, with HSE06 for the band edges that are marked so", "program": "dft", "known_error": "In our tests on ten faces, ionisation energies were on average 0.4 eV off in HSE06 and 0.8 in r²SCAN, and up to 1.1 and 1.7 too low (MgO), and seven faces' affinities 0.3 and 0.4 eV off on average, and up to 0.9 and 1.2; the surface energy is untested."}, "notes": ["The band edges given are the crystal's own.", "The surface stress is rough: in our test on one face of a metal, it went from 0.8 to 1.9 N/m with the mesh and the thickness.", "The cut breaks 21.3 Sr–O (2.52 to 2.78 Å) and 4.3 Pt–O (2.03 to 2.05 Å) bonds per nm², for the two new faces together.", "The slab's two sides differ, so its energy and stress are their means, and any pair of numbers is in the order of the terminations.", "The slab is bare and stoichiometric. A learned potential (PET-OMat) chose its cut and starting positions, from which r²SCAN relaxed it, with its middle held. A reconstruction may have been missed.", "The values leave out spin–orbit coupling.", "The remaining notes are on the crystal's structure and ground state.", "In our tests on compounds of Rh, Ir, Pd, Pt or Au with oxygen or a halogen, the gap in r²SCAN was typically 30 to 50% narrower than HSE06's, which may itself be too wide."], "caution": "Some of these results are doubtful; see the notes after them.", "values": {"mean_surface_energy_J_per_m2": 1.39, "ionisation_energy_eV": [4.04, 3.82], "electron_affinity_eV": [1.79, 1.58], "ionisation_energy_hse06_eV": [5.04, 4.11], "electron_affinity_hse06_eV": [1.44, 0.51], "work_function_eV": [3.72, 3.51], "mean_tensile_surface_stress_averaged_over_directions_N_per_m": 0.9, "outer_atoms_move_out_from_slab_middle_A": [{"O": -0.06}, {"Sr": -0.17}]}, "structure": {"cell": {"a": 9.511, "b": 9.869, "c": 6.77, "beta": 90.96}, "sites": [["Sr", "4e", 0, 0.5913, 0.25], ["Sr", "8f", 0.1826, 0.075, 0.6258], ["Pt", "4c", 0.25, 0.25, 0], ["Pt", "4e", 0, 0.1804, 0.25], ["O", "8f", 0.054, 0.1737, 0.9585], ["O", "8f", 0.1574, 0.4324, 0.0636], ["O", "8f", 0.2148, 0.1849, 0.28]], "relaxed_in": "r²SCAN", "starting_structure": "a guess, made by putting other elements into another crystal's structure, and relaxing or resizing it with learned potentials", "slab": {"atoms": 66, "thickness_A": 20.3, "surface_cell": {"a": 6.85, "b": 6.85, "gamma": 92.1}}}, "ground_state": {"method": "r²SCAN", "program": "dft", "energy_above_hull_meV_per_atom": 0, "magnetic_order": "none"}, "notes_on_the_results": {"notes": ["The slab has next to no gap, because its faces have states of their own or charge passes between them. Moments or a larger reconstruction could open a gap and lower the energy.", "HSE06 was run on a mesh that is coarse for a slab with no gap, so its band edges are less sure.", "HSE06 changes the step in potential across the face by 0.6 eV, far more than usual, so its band edges are less sure."]}, "run_times": {"this_property": ["The learned potential PET-OMat, first guess at the structure, which DFT may not use (22 atoms): 9 s on 4 vCPUs (AMD EPYC).", "The learned potential PET-OMat, screening and relaxations of candidate slabs, 3 runs (at most 128 atoms): from 67 s (1 face) to 8.8 min (15 faces) on 16 vCPUs, summing to 12 min.", "r²SCAN relaxation in a fixed cell, 9 runs (cell with vacuum): from 31 s (66 atoms, 6 k-points, 5 steps) to 12 min (66 atoms, 36 k-points, 7 steps) on 16 vCPUs (Intel Xeon), summing to 26 min.", "r²SCAN single point, 15 runs: from 18 s (22 atoms, 105 k-points) to 8.1 min (44 atoms, 64 k-points, cell with vacuum) on 16 vCPUs (Intel Xeon), summing to 26 min.", "r²SCAN single point, 3 runs (22 atoms): from 12 s (54 k-points) to 30 s (45 k-points) on 4 vCPUs, summing to 62 s.", "r²SCAN single point with band energies, 4 runs (cell with vacuum): from 1.9 min (110 atoms, 9 k-points, bands at 17 k-points) to 14 min (66 atoms, 64 k-points, bands at 20 k-points) on 16 vCPUs (Intel Xeon), summing to 24 min.", "r²SCAN single point with band energies, 2 runs (22 atoms, bands at 1 k-point): 15 s (3×3×3 k-mesh) and 22 s (32 k-points) on 4 vCPUs (Intel Xeon).", "HSE06 single point with band energies (22 atoms, 32 k-points, bands at 2 k-points): 38 s on 16 vCPUs (AMD EPYC).", "HSE06 single point, 4 runs (cell with vacuum): from 2.1 min (66 atoms, 4 k-points) to 11 min (66 atoms, 6 k-points) on 16 vCPUs (Intel Xeon), summing to 20 min.", "Together these used 29 vCPU-hours.", "These runs were for 4 cuts of its faces together."]}}